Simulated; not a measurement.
{"formula": "Sc3Pd2Zn", "space_group": "P4/mmm", "property": "orbital make-up of the electronic states", "method": {"name": "r²SCAN, with Löwdin's projections of the states", "program": "our DFT code", "known_error": "In our tests on 61 crystals, our DFT code and VASP agreed within 0.05 eV on a centre and 1 point on a share nine times in ten, but another choice of orbitals often changes a share by 10 to 60% of itself, and typically moves a centre by 0.1 eV, or by 0.3 for an early metal's d and 0.7 for a metal's p."}, "notes": ["Our DFT code projects the states on free atoms' orbitals, made orthogonal by Löwdin's method, and our own script averages over energy, so counts and shares are approximate.", "A shell's centre is the mean energy of the middle 80% of its filled states, over all its element's atoms, and its marks are the means around their 10% and 90% points. Its count includes its share of the bonds, so a formally empty shell has one too.", "In our tests against measurement (in arXiv:1505.05245 and arXiv:2007.11150), r²SCAN put the d states of Zn and Cd 1.6 to 3.2 eV too high.", "Energies are from the Fermi level, and states are counted down to −12 eV, or −17 for Sc 3d and Zn 3d. A shell may have gaps between its marks, so its centre is a mean and needn't be a level. Weight in a distant band can pull a mark far out, and the centre too.", "Densities of states are of both spins, and are converged to about 5%, except beside narrow peaks and in dips. Those at the Fermi level are averaged over about 0.1 eV, so beside a steep edge they take in its tail.", "The rest of the states lies in shells that aren't named, such as most elements' outer s, or in no orbital, as between the atoms. Most metals' empty p shells aren't projected on, so their neighbours' counts and shares take in part of that weight.", "The d shell of Sc is wide enough to take in part of the neighbours' states, so its weight in the filled states and at the Fermi level can be too high."], "values": {"filled_shells": {"Sc 3d": {"electrons_per_atom": 1.9, "centre_eV": -2.1, "lower_mark_eV": -4.5, "upper_mark_eV": -0.3}, "Pd 4d": {"electrons_per_atom": 9.3, "centre_eV": -3.7, "lower_mark_eV": -4.5, "upper_mark_eV": -2.6}, "Zn 3d": {"electrons_per_atom": 9.9, "centre_eV": -7.3, "lower_mark_eV": -7.4, "upper_mark_eV": -7.2}}, "states_at_the_fermi_level_per_eV_per_atom": 0.58, "mean_states_per_eV_per_atom_in_ranges_from_the_fermi_level": {"−1.5 to 0 eV": 0.55, "−0.3 to 0 eV": 0.61, "0 to 0.3 eV": 0.57, "0 to 1.5 eV": 1.03}, "shares_at_the_fermi_level_percent": {"Sc 3d": 60, "Pd 4d": 10, "the rest": 30}, "states_at_the_fermi_level_per_eV_per_atom_of_its_element": {"Sc 3d": 0.7, "Pd 4d": 0.17, "Zn 3d": 0.014}}, "structure": {"cell": {"a": 3.321, "c": 9.809}, "sites": [["Sc", "1a", 0, 0, 0], ["Sc", "2g", 0, 0, 0.3301], ["Pd", "2h", 0.5, 0.5, 0.1655], ["Zn", "1d", 0.5, 0.5, 0.5]], "relaxed_in": "r²SCAN", "starting_structure": "a calculated one from the Open Quantum Materials Database"}, "ground_state": {"method": "r²SCAN", "program": "our DFT code", "energy_above_hull_meV_per_atom": 0, "magnetic_order": "none"}, "notes_on_the_results": {"notes": ["Within 1.5 eV of the Fermi level the density of states, per eV and atom and averaged over about 0.1 eV, is highest (1.45) at +1.35 eV. Within 1.5 eV of the Fermi level it is lowest (0.45) at −1.05 eV."]}, "run_times": {"this_property": ["Our DFT code, r²SCAN single point with density of states (6 atoms, 484 k-points, 2,800-point k-mesh for the density of states): 30 s on 4 vCPUs (AMD EPYC)."]}}